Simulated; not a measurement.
{"formula": "Ca2TaVO6", "space_group": "P2_1/c", "property": "refractive index and optical absorption", "method": {"name": "r²SCAN+U by independent particles, moved to HSE06's gap, without excitons, local fields, phonons or spin–orbit coupling", "program": "dft", "known_error": "We have no test on magnets, and in our tests on 54 other crystals with direct gaps over 1.2 eV, it missed the refractive index measured below the gap by 3% on average."}, "notes": ["In a magnet one shift for all transitions is crude, and those within an ion's own shell, which colour many such crystals, are missing.", "The onsets share the error of HSE06's gap. In our tests on seven magnetic oxides of Ti or V, HSE06's gap was 0.9 to 2.2 eV wider than the measured one.", "The remaining notes are on the crystal's structure and ground state.", "In our tests on oxides, the gap in r²SCAN with a U missed measured ones by 0.5 eV on average, and was about as often too wide as too narrow.", "r²SCAN+U can choose the wrong magnetic order, or give one to a crystal that really has none."], "caution": "Some of these results are doubtful; see the notes after them.", "structure": {"cell": {"a": 5.443, "b": 5.566, "c": 9.422, "beta": 125.26}, "sites": [["Ca", "4e", 0.2629, 0.0476, 0.7509], ["Ta", "2a", 0, 0, 0], ["V", "2d", 0.5, 0, 0.5], ["O", "4e", 0.1625, 0.0257, 0.25], ["O", "4e", 0.2476, 0.7129, 0.0484], ["O", "4e", 0.3382, 0.2066, 0.0443]], "relaxed_in": "r²SCAN+U (U = 1 eV on V)", "starting_structure": "a calculated one from the Alexandria database"}, "values": {"refractive_index_at_long_wavelengths": 2.1, "electronic_permittivity": 4.42, "refractive_index_at_589_nm": 2.18, "refractive_index_at_589_nm_by_polarisation": {"at 22° from a": 2.14, "at 23° from b": 2.19, "at 50° from c": 2.2}, "birefringence_at_long_wavelengths": 0.041, "birefringence_at_589_nm": 0.063, "abbe_number": null, "onset_of_direct_absorption_at_1_per_μm_eV": 2.85, "onset_above_band_gap_eV": 0.26, "onset_of_direct_absorption_at_10_per_μm_eV": 2.96, "direct_absorption_at_589_nm_per_μm": 0, "efficiency_of_an_ideal_solar_cell_0.5_μm_thick_by_direct_absorption_percent": 4.4}, "ground_state": {"method": "r²SCAN+U", "program": "dft", "energy_above_hull_meV_per_atom": 0, "magnetic_order": "antiferromagnetic"}, "notes_on_the_results": {"notes": ["Every transition is moved up by 1.35 eV, which makes the least direct gap 2.70 eV, as in HSE06. The band gap in HSE06 is 2.59 eV, and without phonons nothing is absorbed between the two.", "The transition across r²SCAN+U's least direct gap is forbidden or nearly so: its Kane energy 2|p|²/m is under 0.01 eV. No transition at that point up to 3.0 eV higher has a mean Kane energy of 1 eV.", "Some polarisation reaches 1 per μm at 2.83 eV, but from 3.26 to 3.81 eV none does, and only at 3.86 eV do they all. The first polarisation lies at 45° from b and the last at 28° from a, 23° apart. In between, the strongest absorption falls back to 0.01 per μm, at 3.35 eV.", "Up to 10 eV, the mean ε₂, smoothed, has peaks of 1.2 at 3.0 eV, 0.96 at 4.0 eV, 2.2 at 4.6 eV and 6.8 at 7.3 eV.", "The mean index rises by 0.0801 from 656 to 486 nm, for an Abbe number of 14.7, which doesn't count, since the crystal absorbs at or near those wavelengths.", "Sunlight (AM1.5G) offers 5.2 mA/cm² above the band gap of 2.59 eV, of which a film 500 nm thick on a mirror, with no reflection at its front, absorbs 2.1 by direct transitions. With only the radiative loss of a perfect absorber with that gap, a film's efficiency would be 4.4%.", "A weaker band lies below the main absorption, and the onset at 1 per μm may be either's."]}, "run_times": {"this_property": ["HSE06 single point with band energies (40 atoms, 16 k-points, bands at 2 k-points, spin-polarised): 3.1 min on 32 vCPUs (AMD EPYC).", "r²SCAN+U single point with independent-particle optics, 2 runs (40 atoms, 96 k-points, spin-polarised): 3.7 min (1 k-point for the optics, 130 empty bands) and 2.5 h (187 empty bands) on 16 vCPUs (AMD EPYC).", "Together these used 43 vCPU-hours."]}}